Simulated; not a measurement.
{"formula": "SrPtZn2Sn", "space_group": "Imm2", "property": "relaxed structure and formation energy", "method": {"name": "r²SCAN", "program": "our DFT code", "known_error": "On alloys and other crystals with few anions or none in our tests, it missed measured formation enthalpies by 0.05 eV per atom and volumes by 1.5% on average. Its competing phases and elements may have used any of our builds. Put on one zero, their energies agreed within 0.13 meV per atom in nine of ten, but about one magnetic run in fifty ended in another state."}, "notes": ["A learned potential took the relaxation's first steps, and DFT finished it. No distortion of lower symmetry was looked for, except any that an order of spins or orbitals brings, so the crystal may be unstable against one.", "The values with spin–orbit coupling rest on a further run, with no atom moved. All the others leave it out. In our tests on six compounds, our DFT code and VASP differed by 0.01 eV per atom on average in the coupling's effect on the formation energy.", "The hull is built from a list of measured and predicted phases of these elements, in the same method. Most of those were relaxed by a learned potential and then loosely by DFT, which in a few left the potential's cell as it was.", "In our tests the cohesive energies of 22 transition metals missed by 0.4 eV per atom on average, and a compound carries its elements' errors in proportion.", "The states at the Fermi level are averaged over about 0.1 eV.", "A label such as Zn1 counts that element's sites, in the structure's order.", "The formation energy is relative to fcc Sr (ferromagnetic in r²SCAN, unlike the real metal; the moments lower that metal by about 8 meV per Sr atom), fcc Pt, hcp Zn and grey Sn.", "Our list of phases has no other structure of this formula, so none was compared.", "r²SCAN puts grey tin, the reference for Sn, about 0.1 eV per atom too far below white tin, the metal (against the real difference in Mehl et al., arXiv:2010.07168). So a metal's formation energy can be about 0.1 eV too high for each Sn atom, as our fit to measured intermetallics also finds, with a wide scatter. That changes its energy above the hull only where elemental Sn is a competing phase."], "values": {"formation_energy_eV_per_atom": -0.568, "energy_above_hull_meV_per_atom": 79, "cohesive_energy_eV_per_atom": 3.3, "band_gap_eV": 0.0, "states_at_fermi_level_per_eV_per_atom": 0.48, "unenhanced_sommerfeld_coefficient_mJ_per_K2_per_mol_of_atoms": 1.14, "density_g_per_cm3": 8.09, "volume_Å3_per_atom": 21.84, "magnetic_order": "none", "formation_energy_with_spin_orbit_eV_per_atom": -0.553, "band_gap_with_spin_orbit_eV": 0.0, "states_at_fermi_level_with_spin_orbit_per_eV_per_atom": 0.49, "dimensions_of_bonding": 3, "is_polar": true, "nearest_neighbours_Å": {"Pt–Zn": 2.5, "Pt–Sn": 2.67, "Sr–Zn": 3.36}, "neighbours": {"Sr": "8 Zn (4 at 3.36, 2 at 3.47 and 2 at 3.63 Å), 4 Pt at 3.40 Å and 4 Sn (2 at 3.53 and 2 at 3.56 Å)", "Pt": "3 Zn (1 at 2.50 and 2 at 2.59 Å), 2 Sn at 2.67 Å and 4 Sr at 3.40 Å", "Zn1": "1 Pt at 2.50 Å, 2 Sn at 2.71 Å, 2 Zn at 2.80 Å and 4 Sr at 3.36 Å", "Zn2": "2 Pt at 2.59 Å, 2 Zn at 2.80 Å, 4 Sn at 3.14 Å and 4 Sr (2 at 3.47 and 2 at 3.63 Å) [distorted cuboctahedron]", "Sn": "2 Pt at 2.67 Å, 6 Zn (2 at 2.71 and 4 at 3.14 Å) and 4 Sr (2 at 3.53 and 2 at 3.56 Å) [distorted cuboctahedron]"}, "lowest_mixture_of_other_formulas": [{"formula": "SrPt2Zn4", "space_group": "P4_2/mnm", "share_of_atoms": 0.4, "formation_energy_eV_per_atom": -0.633, "structure_is_by_analogy": true}, {"formula": "SrZnSn", "space_group": "P6_3/mmc", "share_of_atoms": 0.257, "formation_energy_eV_per_atom": -0.62, "structure_is_from": "the Materials Project"}, {"formula": "SrPtSn2", "space_group": "Cmcm", "share_of_atoms": 0.229, "formation_energy_eV_per_atom": -0.806, "structure_is_by_analogy": true}, {"formula": "PtZn3", "space_group": "I4/mmm", "share_of_atoms": 0.114, "formation_energy_eV_per_atom": -0.441, "structure_is_from": "the Materials Project"}], "energy_above_that_mixture_meV_per_atom": 79}, "structure": {"cell": {"a": 4.411, "b": 4.473, "c": 11.07}, "sites": [["Sr", "2a", 0, 0, 0], ["Pt", "2a", 0, 0, 0.3828], ["Zn", "2a", 0, 0, 0.6083], ["Zn", "2b", 0, 0.5, 0.7605], ["Sn", "2b", 0, 0.5, 0.2507]], "relaxed_in": "r²SCAN", "before_relaxation": {"source": "a calculated one from the Alexandria database", "space_group": "Imm2", "cell": {"a": 4.439, "b": 4.481, "c": 11.298}, "sites": [["Sr", "2a", 0, 0, 0], ["Pt", "2a", 0, 0, 0.385], ["Zn", "2a", 0, 0, 0.6081], ["Zn", "2b", 0, 0.5, 0.7594], ["Sn", "2b", 0, 0.5, 0.2524]]}}, "notes_on_the_results": {"notes": ["No lower state came from starting with parallel spins."]}, "run_times": {"relaxation_and_ground_state": ["The learned potential PET-MAD, first guess at the structure, which DFT may not use (5 atoms): 11 s on 4 vCPUs (AMD EPYC).", "Our DFT code, r²SCAN single point, 5 runs (5 atoms): from 9 s (288 k-points, light settings) to 21 s (864 k-points) on 4 vCPUs (AMD EPYC), summing to 69 s.", "Our DFT code, r²SCAN relaxation (5 atoms, 320 k-points, 6 steps): 21 s on 4 vCPUs (AMD EPYC).", "Our DFT code, r²SCAN relaxation (5 atoms, 864 k-points, 5 steps): 15 s on 16 vCPUs (AMD EPYC).", "Our DFT code, r²SCAN single point with band energies (5 atoms, 400 k-points, bands at 327 k-points): 38 s on 4 vCPUs (AMD EPYC).", "Our DFT code, r²SCAN single point with density of states (5 atoms, 243 k-points, 1,944-point k-mesh for the density of states): 19 s on 4 vCPUs (AMD EPYC).", "Our DFT code, r²SCAN+SOC single point with density of states (5 atoms, 243 k-points, 1,944-point k-mesh for the density of states): 26 s on 16 vCPUs (AMD EPYC).", "Together these used 21 vCPU-minutes."]}}